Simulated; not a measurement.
{"formula": "MoO2Cl2·H2O", "space_group": "Pmn2_1", "property": "Seebeck coefficient against doping and temperature", "of": {"carriers": "electrons"}, "method": {"name": "Boltzmann equation at a constant relaxation time, on r²SCAN's bands with spin–orbit coupling and without rVV10", "program": "The DFT code and BoltzTraP2 26.3.1", "known_error": "In our only tests with gaps over 1 eV in r²SCAN, on three oxides and TiCoSb, whose gaps reach 2.2 eV, it fell short of all 14 measured coefficients, typically by a third. Our checks add no k-points between the lines that a note describes, so a value can occasionally be off by several times what they show, above all where many bands cross near an edge, as in a supercell."}, "notes": ["Each mass is that of one parabolic band with as many electrons and the same conductivity or Seebeck coefficient.", "While one sign of carrier conducts, the coefficient depends on how the relaxation time changes with energy, and not on its length. The second set of values has scattering in proportion to the density of states, which in doped crystals missed measurements by more, nearly always falling short, and sometimes had the wrong sign.", "Doping only moves the Fermi level in the static crystal's bands, which is crude at 10²¹ per cm³. Phonon drag and polarons are left out, and whether the crystal can be so doped or so heated isn't calculated.", "The remaining notes are on the crystal's structure and ground state.", "The gap in r²SCAN+rVV10 is typically 20 to 30% too narrow, by our tests."], "caution": "Some of these results are doubtful; see the notes after them.", "values": {"net_doping_per_cm3": [1e+18, 1e+19, 1e+20, 1e+21], "seebeck_coefficient_microvolt_per_K": {"300 K": [-759, -561, -362, -159], "600 K": [-797, -598, -399, -196], "900 K": [-815, -616, -418, -214]}, "seebeck_coefficient_with_scattering_by_density_of_states_microvolt_per_K": {"300 K": [-798, -600, -402, -203], "600 K": [-845, -647, -448, -243], "900 K": [-861, -663, -464, -259]}, "seebeck_coefficient_by_axis_microvolt_per_K": {"a": {"300 K": [-708, -509, -309, -92], "600 K": [-725, -526, -327, -114], "900 K": [-736, -538, -338, -128]}, "b": {"300 K": [-762, -563, -364, -162], "600 K": [-799, -600, -401, -198], "900 K": [-816, -618, -419, -216]}, "c": {"300 K": [-697, -499, -299, -86], "600 K": [-721, -523, -323, -112], "900 K": [-735, -536, -337, -128]}}, "conductivity_over_relaxation_time_1e18_per_ohm_m_s": {"300 K": [0.0079, 0.079, 0.8, 8.0], "600 K": [0.0082, 0.082, 0.82, 8.2], "900 K": [0.0083, 0.083, 0.83, 8.4]}, "conductivity_over_relaxation_time_by_axis_1e18_per_ohm_m_s": {"a": {"300 K": [0.00081, 0.0081, 0.08, 0.64], "600 K": [0.0005, 0.005, 0.049, 0.4], "900 K": [0.00036, 0.0036, 0.035, 0.29]}, "b": {"300 K": [0.023, 0.23, 2.3, 23], "600 K": [0.024, 0.24, 2.4, 24], "900 K": [0.025, 0.25, 2.5, 25]}, "c": {"300 K": [0.00022, 0.0022, 0.021, 0.16], "600 K": [0.00013, 0.0013, 0.013, 0.1], "900 K": [9.1e-05, 0.00091, 0.0089, 0.073]}}, "fermi_level_above_the_conduction_band_bottom_eV": {"300 K": [-0.18, -0.12, -0.06, 0.02], "600 K": [-0.38, -0.26, -0.14, -0.01], "900 K": [-0.6, -0.42, -0.24, -0.04]}, "conductivity_mass_in_electron_masses": {"300 K": [3.5, 3.5, 3.5, 3.5], "600 K": [3.5, 3.5, 3.4, 3.4], "900 K": [3.4, 3.4, 3.4, 3.4]}, "seebeck_mass_in_electron_masses": {"300 K": [7.8, 7.8, 7.7, 6.7], "600 K": [5.2, 5.2, 5.2, 4.6], "900 K": [4.0, 4.0, 4.0, 3.6]}, "highest_power_factor_over_relaxation_time_1e10_W_per_m_K2_s": {"300 K": 21, "600 K": 32, "900 K": 39}, "doping_at_that_power_factor_per_cm3": {"300 K": 8e+20, "600 K": 1e+21, "900 K": 1e+21}, "seebeck_coefficient_at_that_power_factor_microvolt_per_K": {"300 K": -177, "600 K": -196, "900 K": -214}, "gap_of_these_bands_eV": 2.63}, "structure": {"cell": {"a": 9.088, "b": 3.864, "c": 6.831}, "sites": [["Mo", "2a", 0, 0.1929, 0], ["O", "2a", 0, 0.2403, 0.2435], ["O", "2a", 0, 0.2476, 0.6676], ["O", "2a", 0, 0.7458, 0.9695], ["H", "4b", 0.0858, 0.3271, 0.5963], ["Cl", "4b", 0.2504, 0.2696, 0.9376]], "relaxed_in": "r²SCAN+rVV10", "starting_structure": "a calculated one from the Materials Project"}, "ground_state": {"method": "r²SCAN+rVV10", "program": "dft", "energy_above_hull_meV_per_atom": 0, "magnetic_order": "none"}, "notes_on_the_results": {"notes": ["The bands have a gap of 2.63 eV, against a gap of 2.64 eV without spin–orbit coupling.", "Within 0.3 eV of their bottom, the conduction bands have minima at the zone-boundary point k = (0.5, 0, 0.5) (one valley, shared by 2 bands). Here k is in the reciprocal axes of the conventional cell. Valleys with a barrier of under 15 meV between them count as one. Where two bands cross, the interpolation can make the crossing look like a valley.", "The sums count the calculated bands' states within 1.2 eV of the band edges, with BoltzTraP2's limit on the Fermi function's argument (fd._FD_XMAX) set to 60. For the second set, our script finds the mean squared velocity at each energy in bins of 0.005 meV, on up to eight randomly shifted k-meshes.", "BoltzTraP2 interpolated the bands from 399 k-points that symmetry leaves distinct, and misses further points near the edges by about 1 meV. The crystal's lattice planes lie up to 9.1 Å apart, so each k-point near a band edge was put on a line of 12 across the zone, at right angles to those planes. As a check, the sums were repeated with lines of half as many, and with a Fourier series that is smoother from one line to the next, each time with other random shifts. That changes the given tables of Seebeck coefficients and conductivities by 2% or less, with a coefficient's size taken as at least 86 μV/K and at most 500.", "The values without an axis are for grains of all orientations side by side. It can conduct under 5% as well along a and along c as it does at best, so the coefficient there is of little use.", "The highest power factor is sought among the dopings of 10¹⁷ to 10²¹ per cm³ that give the coefficient the carriers' own sign, and leave the Fermi level within 0.5 eV of the gap. At 600 and 900 K it is still rising at one of those limits."]}, "run_times": {"this_property": ["r²SCAN single point, 2 runs (16 atoms): 9 s (40 k-points) and 20 s (168 k-points) on 4 vCPUs (AMD EPYC).", "r²SCAN single point with band energies (16 atoms, 40 k-points, bands at 74 k-points): 10 s on 16 vCPUs (AMD EPYC).", "r²SCAN single point with band energies (16 atoms, 40 k-points, bands at 38 k-points): 20 s on 4 vCPUs (AMD EPYC).", "r²SCAN+SOC single point with band energies, 2 runs (16 atoms, 40 k-points): 21 s (bands at 40 k-points) and 34 s (bands at 150 k-points) on 16 vCPUs (AMD EPYC).", "r²SCAN+SOC single point with band energies (16 atoms, 40 k-points, bands at 247 k-points): 2.1 min on 16 vCPUs (Intel Xeon).", "BoltzTraP2, band interpolation and Boltzmann transport, 3 runs (16 atoms, 30 bands): from 17 s (399 irreducible k-points) to 22 s (208 irreducible k-points) on 4 vCPUs (AMD EPYC), summing to 58 s.", "BoltzTraP2, band interpolation and search for valleys (16 atoms, 30 bands, 158 irreducible k-points): 3 s on 4 vCPUs (AMD EPYC).", "Together these used 58 vCPU-minutes."]}}